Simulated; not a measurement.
{"formula": "KFeBr3", "space_group": "Pnma", "property": "band gap and magnetic moments under pressure", "method": {"name": "r²SCAN+U+rVV10 (U = 2.5 eV on Fe), from cells of slightly less and more volume with the shape and atoms relaxed, at 0 K", "program": "dft", "known_error": "In our tests of r²SCAN on nine mostly stiff crystals without moments, the gap's dE/d ln V was on average 1.0 eV from the measured one and its dE/dP 7 meV per GPa, though a soft crystal's error per GPa can be many times that, and those tests say nothing of a magnet's slopes."}, "notes": ["The remaining notes are on the crystal's structure and ground state.", "In our tests on five chlorides and bromides, the gap in r²SCAN with a U was up to 1.5 eV too narrow.", "r²SCAN+U+rVV10 can choose the wrong magnetic order, or give one to a crystal that really has none."], "caution": "Some of these results are doubtful; see the notes after them.", "structure": {"cell": {"a": 9.162, "b": 4.026, "c": 14.761}, "sites": [["K", "4c", 0.0624, 0.25, 0.1727], ["Fe", "4c", 0.3367, 0.25, 0.9472], ["Br", "4c", 0.222, 0.25, 0.792], ["Br", "4c", 0.3277, 0.25, 0.5071], ["Br", "4c", 0.4765, 0.25, 0.102]], "relaxed_in": "r²SCAN+U+rVV10 (U = 2.5 eV on Fe)", "starting_structure": "a calculated one from the Materials Project"}, "values": {"gap_slope_with_pressure_meV_per_GPa": -42.4, "gap_slope_with_log_volume_eV": 1.06, "least_direct_gap_slope_with_log_volume_eV": 0.73, "log_moment_slope_with_log_volume": 0.01, "hydrostatic_bulk_modulus_GPa": 25.0}, "ground_state": {"method": "r²SCAN+U+rVV10", "program": "dft", "energy_above_hull_meV_per_atom": 0, "band_gap_eV": 3.26, "magnetic_order": "antiferromagnetic"}, "notes_on_the_results": {"notes": ["With 2% less and more volume (steps of 0.02 in ln V), and the shape and atoms relaxed, in the same magnetic order, the pressure changes by +0.53 and −0.48 GPa, which is a bulk modulus of 25.0 GPa. Each 1% of volume changes a by 0.46%, b by 0.24% and c by 0.30%.", "The r²SCAN+U+rVV10 gap changes by −22 meV when squeezed and by +21 meV when stretched, so dE/d ln V is 1.06 eV and dE/dP is −42.4 meV per GPa.", "The least direct gap changes by −15 meV when squeezed and by +14 meV when stretched, so its dE/d ln V is 0.73 eV and its dE/dP is −29.2 meV per GPa.", "The integral of the spin density's size, which is 0.80 μB per atom, changes by −0.02% when squeezed and by +0.02% when stretched, so d ln m/d ln V is 0.01.", "A slope of under 1 eV in the volume is within the method's error, so even its sign is unsure."]}, "run_times": {"this_property": ["r²SCAN+U+rVV10 relaxation in a fixed cell, 8 runs (20 atoms, 72 k-points, spin-polarised): from 35 s (1 step) to 98 s (4 steps) on 16 vCPUs (AMD EPYC), summing to 11 min.", "r²SCAN+U+rVV10 single point with band energies, 3 runs (20 atoms, 72 k-points, bands at 48 k-points, spin-polarised): 33 to 45 s each on 16 vCPUs (AMD EPYC), summing to 1.9 min.", "Together these used 3.3 vCPU-hours."]}}